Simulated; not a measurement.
{"formula": "Fe2Sb", "space_group": "P4/nmm", "property": "orbital make-up of the electronic states", "method": {"name": "r²SCAN, with Löwdin's projections of the states", "program": "our DFT code", "known_error": "In our tests on 61 crystals, our DFT code and VASP agreed within 0.05 eV on a centre and 1 point on a share nine times in ten, but another choice of orbitals often changes a share by 10 to 60% of itself, and typically moves a centre by 0.1 eV, or by 0.3 for an early metal's d and 0.7 for a metal's p."}, "notes": ["Our DFT code projects the states on free atoms' orbitals, made orthogonal by Löwdin's method, and our own script averages over energy, so counts and shares are approximate.", "A shell's centre is the mean energy of the middle 80% of its filled states, over all its element's atoms, and its marks are the means around their 10% and 90% points. Its count includes its share of the bonds, so a formally empty shell has one too.", "Energies are from the Fermi level, and states are counted down to −12 eV, or −17 for Sb 5s and Sb 5p. A shell may have gaps between its marks, so its centre is a mean and needn't be a level. Weight in a distant band can pull a mark far out, and the centre too.", "Densities of states are of both spins, and are converged to about 5%, except beside narrow peaks and in dips. Those at the Fermi level are averaged over about 0.1 eV, so beside a steep edge they take in its tail.", "The rest of the states lies in shells that aren't named, such as most elements' outer s, or in no orbital, as between the atoms. Most metals' empty p shells aren't projected on, so their neighbours' counts and shares take in part of that weight.", "These states are calculated without spin–orbit coupling, which would split Sb 5p.", "The remaining notes are on the crystal's structure and ground state.", "r²SCAN puts the magnetic metals Cr, Fe and Co too low in energy beside many of their compounds, so one that has been made can seem unstable, most of all where that element is among its competing phases.", "r²SCAN can give a metal moments that are too large, or that the real one lacks, and can choose the wrong order."], "values": {"filled_shells": {"Fe 3d": {"electrons_per_atom": 6.8, "centre_eV": -2.67, "lower_mark_eV": -4.6, "upper_mark_eV": -0.9}, "Sb 5s": {"electrons_per_atom": 1.7, "centre_eV": -9.95, "lower_mark_eV": -11.5, "upper_mark_eV": -4.2}, "Sb 5p": {"electrons_per_atom": 3.8, "centre_eV": -3.83, "lower_mark_eV": -6.2, "upper_mark_eV": -1.0}}, "states_at_the_fermi_level_per_eV_per_atom": 0.4, "mean_states_per_eV_per_atom_in_ranges_from_the_fermi_level": {"−1.5 to 0 eV": 0.87, "−0.3 to 0 eV": 0.43, "0 to 0.3 eV": 0.38, "0 to 1.5 eV": 0.64}, "shares_at_the_fermi_level_percent": {"Fe 3d": 63, "Sb 5p": 27, "Sb 5s": 3, "the rest": 7}, "states_at_the_fermi_level_per_eV_per_atom_of_its_element": {"Fe 3d": 0.38, "Sb 5s": 0.031, "Sb 5p": 0.32}}, "structure": {"origin_choice": 2, "cell": {"a": 4.025, "c": 6.038}, "sites": [["Fe", "2a", 0.75, 0.25, 0], ["Fe", "2c", 0.25, 0.25, 0.2398], ["Sb", "2c", 0.25, 0.25, 0.7025]], "relaxed_in": "r²SCAN", "starting_structure": "a guess, made by putting other elements into a known structure and scaling its cell"}, "ground_state": {"method": "r²SCAN", "program": "our DFT code", "energy_above_hull_meV_per_atom": 42, "magnetic_order": "antiferromagnetic"}, "notes_on_the_results": {"notes": ["Within 1.5 eV of the Fermi level the density of states, per eV and atom and averaged over about 0.1 eV, is highest (1.33) at +1.45 eV. Within 1.5 eV of the Fermi level it is lowest (0.37) at +0.15 eV."]}, "run_times": {"this_property": ["Our DFT code, r²SCAN single point with density of states (12 atoms, 243 k-points, 1,536-point k-mesh for the density of states, spin-polarised): 56 s on 16 vCPUs (AMD EPYC)."]}}